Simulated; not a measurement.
{"formula": "Sr2PdZrO6", "space_group": "P2_1/c", "property": "Seebeck coefficient against doping and temperature", "of": {"carriers": "electrons"}, "method": {"name": "Boltzmann equation at a constant relaxation time, on r²SCAN's bands with spin–orbit coupling", "program": "The DFT code and BoltzTraP2 26.3.1", "known_error": "In our only tests with gaps over 1 eV in r²SCAN, on three oxides and TiCoSb, whose gaps reach 2.2 eV, it fell short of all 14 measured coefficients, typically by a third. Our checks add no k-points between the lines that a note describes, so a value can occasionally be off by several times what they show, above all where many bands cross near an edge, as in a supercell."}, "notes": ["Each mass is that of one parabolic band with as many electrons and the same conductivity or Seebeck coefficient.", "The values without an axis are for grains of all orientations side by side. In so low a symmetry the axes are the conductivity's principal ones, which are found anew at each doping and temperature.", "While one sign of carrier conducts, the coefficient depends on how the relaxation time changes with energy, and not on its length. The second set of values has scattering in proportion to the density of states, which in doped crystals missed measurements by more, nearly always falling short, and sometimes had the wrong sign.", "The highest power factor is sought among the dopings of 10¹⁷ to 10²¹ per cm³ that give the coefficient the carriers' own sign, and leave the Fermi level within 0.5 eV of the gap.", "Doping only moves the Fermi level in the static crystal's bands, which is crude at 10²¹ per cm³. Phonon drag and polarons are left out, and whether the crystal can be so doped or so heated isn't calculated.", "The remaining notes are on the crystal's structure and ground state.", "In our tests on compounds of Rh, Ir, Pd, Pt or Au with oxygen or a halogen, the gap in r²SCAN was typically 30 to 50% narrower than HSE06's, which may itself be too wide."], "values": {"net_doping_per_cm3": [1e+18, 1e+19, 1e+20, 1e+21], "seebeck_coefficient_microvolt_per_K": {"300 K": [-631, -432, -237, -61], "600 K": [-695, -497, -299, -108], "900 K": [-730, -533, -334, -140]}, "seebeck_coefficient_with_scattering_by_density_of_states_microvolt_per_K": {"300 K": [-578, -383, -205, -53], "600 K": [-671, -473, -278, -92], "900 K": [-708, -510, -313, -118]}, "seebeck_coefficient_by_axis_microvolt_per_K": {"best conducting": {"300 K": [-616, -418, -223, -57], "600 K": [-685, -486, -289, -102], "900 K": [-722, -525, -327, -135]}, "second": {"300 K": [-642, -443, -246, -64], "600 K": [-702, -503, -305, -111], "900 K": [-735, -537, -339, -143]}, "third": {"300 K": [-641, -443, -246, -64], "600 K": [-701, -503, -304, -111], "900 K": [-735, -537, -339, -143]}}, "conductivity_over_relaxation_time_1e18_per_ohm_m_s": {"300 K": [0.057, 0.57, 5.6, 50], "600 K": [0.052, 0.52, 5.2, 47], "900 K": [0.048, 0.48, 4.7, 44]}, "conductivity_over_relaxation_time_by_axis_1e18_per_ohm_m_s": {"best conducting": {"300 K": [0.072, 0.71, 6.9, 54], "600 K": [0.06, 0.6, 5.8, 50], "900 K": [0.053, 0.52, 5.2, 46]}, "second": {"300 K": [0.05, 0.5, 5.0, 49], "600 K": [0.049, 0.49, 4.9, 47], "900 K": [0.046, 0.46, 4.6, 43]}, "third": {"300 K": [0.048, 0.48, 4.9, 48], "600 K": [0.048, 0.48, 4.8, 45], "900 K": [0.045, 0.45, 4.5, 42]}}, "undoped_seebeck_coefficient_microvolt_per_K": {"900 K": -761}, "undoped_seebeck_coefficient_with_scattering_by_density_of_states_microvolt_per_K": {"900 K": -928}, "undoped_seebeck_coefficient_by_axis_microvolt_per_K": {"best conducting": {"900 K": -771}, "second": {"900 K": -759}, "third": {"900 K": -753}}, "undoped_conductivity_over_relaxation_time_1e18_per_ohm_m_s": {"900 K": 0.0022}, "undoped_conductivity_over_relaxation_time_by_axis_1e18_per_ohm_m_s": {"best conducting": {"900 K": 0.0024}, "second": {"900 K": 0.0021}, "third": {"900 K": 0.0021}}, "undoped_carriers_of_each_sign_per_cm3": {"900 K": 4.1e+16}, "fermi_level_above_the_conduction_band_bottom_eV": {"300 K": [-0.11, -0.05, 0.01, 0.13], "600 K": [-0.29, -0.17, -0.05, 0.12], "900 K": [-0.49, -0.31, -0.12, 0.1]}, "conductivity_mass_in_electron_masses": {"300 K": [0.5, 0.5, 0.5, 0.56], "600 K": [0.54, 0.54, 0.55, 0.6], "900 K": [0.59, 0.59, 0.59, 0.65]}, "seebeck_mass_in_electron_masses": {"300 K": [2.9, 2.9, 2.8, 2.1], "600 K": [2.4, 2.4, 2.3, 2.0], "900 K": [2.1, 2.1, 2.1, 1.9]}, "highest_power_factor_over_relaxation_time_1e10_W_per_m_K2_s": {"300 K": 36, "600 K": 66, "900 K": 90}, "doping_at_that_power_factor_per_cm3": {"300 K": 2e+20, "600 K": 4e+20, "900 K": 6e+20}, "seebeck_coefficient_at_that_power_factor_microvolt_per_K": {"300 K": -167, "600 K": -172, "900 K": -178}, "gap_of_these_bands_eV": 1.59}, "structure": {"cell": {"a": 5.691, "b": 5.667, "c": 9.826, "beta": 125.28}, "sites": [["Sr", "4e", 0.2454, 0.0191, 0.7489], ["Pd", "2a", 0, 0, 0], ["Zr", "2d", 0.5, 0, 0.5], ["O", "4e", 0.1907, 0.2287, 0.4712], ["O", "4e", 0.2407, 0.7202, 0.4704], ["O", "4e", 0.3012, 0.0067, 0.2453]], "relaxed_in": "r²SCAN", "starting_structure": "a calculated one from the Alexandria database"}, "ground_state": {"method": "r²SCAN", "program": "dft", "energy_above_hull_meV_per_atom": 0, "magnetic_order": "none"}, "notes_on_the_results": {"notes": ["The bands have a gap of 1.59 eV, against a gap of 1.62 eV without spin–orbit coupling.", "Within 0.3 eV of their bottom, the conduction bands have minima at Γ (one valley), at the zone-boundary point k = (0.5, 0.5, −0.5) (one valley, 0.04 eV higher), at the zone-boundary point k = (0, 0, 0.5) (one valley, 0.04 eV higher) and at Γ (one valley, 0.06 eV higher). Here k is in the reciprocal axes of the conventional cell. Valleys with a barrier of under 15 meV between them count as one. Where two bands cross, the interpolation can make the crossing look like a valley.", "The sums count the calculated bands' states within 1.2 eV of the band edges, with BoltzTraP2's limit on the Fermi function's argument (fd._FD_XMAX) set to 60. For the second set, our script finds the mean squared velocity at each energy in bins of 0.005 meV, on up to eight randomly shifted k-meshes.", "BoltzTraP2 interpolated the bands from 1,600 k-points that symmetry leaves distinct, and misses further points near the edges by about 1 meV. The crystal's lattice planes lie up to 8.0 Å apart, so each k-point near a band edge was put on a line of 12 across the zone, at right angles to those planes. As a check, the sums were repeated with lines of half as many, and with a Fourier series that is smoother from one line to the next, each time with other random shifts. That changes the given tables of Seebeck coefficients and conductivities by 1% or less, with a coefficient's size taken as at least 86 μV/K and at most 500.", "The undoped values hang on the gap, and the coefficient above all on the assumption that electrons and holes have the same relaxation time. At 900 K they hold only for a perfect crystal, since a real one's defects can outnumber so few carriers. At 300 and 600 K so few carriers cross the gap that they aren't given."]}, "run_times": {"this_property": ["r²SCAN+SOC single point with band energies, 4 runs (20 atoms, 36 k-points): from 24 s (bands at 48 k-points) to 94 s (bands at 205 k-points) on 16 vCPUs (AMD EPYC), summing to 3.7 min.", "r²SCAN+SOC single point with band energies, 5 runs (20 atoms, 36 k-points): from 3.0 min to 4.0 min (both of those: bands at 224 k-points) on 16 vCPUs (Intel Xeon), summing to 17 min.", "BoltzTraP2, band interpolation and Boltzmann transport, 3 runs (20 atoms, 17 bands): from 24 s (1,300 irreducible k-points) to 31 s (1,600 irreducible k-points) on 4 vCPUs (AMD EPYC), summing to 84 s.", "BoltzTraP2, band interpolation and search for valleys (20 atoms, 17 bands, 485 irreducible k-points): 4 s on 4 vCPUs (AMD EPYC).", "Together these used 5.5 vCPU-hours."]}}